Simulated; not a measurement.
{"formula": "Y3AlO6", "space_group": "Cmc2_1", "property": "point defect", "of": {"defect": "Y on Al's site"}, "method": {"name": "r²SCAN supercell at one k-point, searched from several starting structures in PBEsol, corrected for its size, and set against HSE06's band edges", "program": "VASP 6.6.1, with our DFT code for the band edges and the permittivity, and pydefect 0.10.1 for the correction", "known_error": "This sort of defect wasn't checked systematically, but donors' levels deeper than 0.1 eV were 0.4 eV from measured ones on average, and anion vacancies' 0.6 eV; formation energies were 0.5 eV off for Schottky and Frenkel pairs, nearly all in halides, and a like calculation of neutral oxygen vacancies was 0.8 eV off."}, "notes": ["Charges from +4 to −2 were calculated, in a supercell of 80 atoms whose images lie 10.3 Å apart. There, at one mean-value k-point, away from Γ, VASP relaxed 24 defect structures with PBEsol, and then, with r²SCAN, the best at each charge that the defect held. A relaxation stops, often at its first step in the second functional, once it is predicted to gain under 4 meV more in the first or 8 meV in the second, and that gain is counted. One that runs out of steps may have up to 50 meV left. The size correction (after Kumagai and Oba) uses a static permittivity of 12.8 to 13.7 by axis.", "The remaining notes are on the crystal's structure and ground state.", "The gap in r²SCAN is typically 20 to 30% too narrow, by our tests."], "caution": "Some of these results are doubtful; see the notes after them.", "structure": {"cell": {"a": 8.818, "b": 11.051, "c": 5.355}, "sites": [["Y", "4a", 0, 0.1032, 0], ["Y", "8b", 0.1927, 0.3941, 0.0447], ["Al", "4a", 0, 0.3056, 0.5813], ["O", "4a", 0, 0.2864, 0.2539], ["O", "4a", 0, 0.4548, 0.7065], ["O", "8b", 0.153, 0.238, 0.7453], ["O", "8b", 0.1605, 0.0157, 0.2738]], "relaxed_in": "r²SCAN", "starting_structure": "a calculated one from the Materials Project"}, "values": {"stable_charges": null, "transition_levels": null, "formation_energy_with_fermi_level_at_valence_band_top_eV": null, "formation_energy_with_fermi_level_in_mid_gap_eV": null}, "ground_state": {"method": "r²SCAN", "program": "our DFT code", "energy_above_hull_meV_per_atom": 15, "magnetic_order": "none"}, "notes_on_the_results": {"notes": ["The band edges are HSE06's, by our DFT code, 6.1 eV apart. Aligned by the mean electrostatic potential, HSE06's valence-band top lies 0.76 eV below r²SCAN's, and its conduction-band bottom 0.21 eV above r²SCAN's, whose gap is 5.10 eV with the supercell's settings. Unless it is said below, a deep level stays put while those edges move, so its depth changes by that edge's shift.", "The defect's levels aren't settled, since at a charge of +4 a run didn't finish or didn't settle.", "The study goes on without counting those runs of the defect, so none of the numbers below is settled. As the Fermi level rises through the gap, the defect's charge goes from +1 to 0, then −1, then −2. (+1/0) lies 0.78 eV above the valence-band top and 5.29 eV below the conduction-band bottom: its hole traps itself on a pair of O that were 2.70 Å apart. That comes from the closed shell's own orbital, counted from the band edge, which avoids the self-interaction that spreads such a carrier. This level moves with that edge, so HSE06's shift is no part of its depth. This study doesn't try the perfect crystal, which may trap a hole as deeply by itself. (0/−1) lies 5.38 eV above the valence-band top and 0.69 eV below the conduction-band bottom. (−1/−2) lies 5.63 eV above the valence-band top and 0.44 eV below the conduction-band bottom.", "At a charge of 0, it has 4 O at 2.10 Å, where Al had 4 O at 1.77 Å. At a charge of −1, with one unpaired electron and 78% of the atoms' spin on three Y, it has 4 O at 2.09 to 2.18 Å, where Al had 4 O at 1.77 Å. At a charge of −2, with two unpaired electrons and 79% of the atoms' spin on five Y, it has 4 O at 2.09 to 2.19 Å, where Al had 4 O at 1.77 Å, and lies 0.3 Å off the site. At a charge of +1 the defect has the trapped hole. It is shared by two O, which close from 2.70 to 2.22 Å and hold 42% and 36% of its orbital.", "Formation energy, not settled: 1.88 eV with the Fermi level in mid-gap (1.09 eV at the valence-band top and 0.74 eV at the conduction-band bottom), under the conditions of growth that favour the defect most, with chemical potentials, counted from the elements at 0 K, of −1.36 eV for Y and −0.19 eV for Al, in equilibrium with solid Y₂O₃ from the Materials Project and solid YAlO₃ from the Materials Project. These energies put the crystal 15 meV per atom above its competing phases of other formulas, which is within the functional's error, so it is taken as level with them, which narrows the chemical potentials' range or fixes them.", "At a charge of +1 the defect can capture an electron from the conduction-band bottom, which frees 5.29 eV. Its luminescence isn't settled, since its levels aren't, so these numbers are only for information. The atoms then move, by 2.7 amu^½ Å in mass-weighted distance, and give 1.53 eV to phonons, so the emission peaks at 3.76 eV. Of that relaxation, 0.36 eV is the correction for the cell's size, mostly for the ions' polarisation beyond it. The motion and its forces are only those within the cell. By the forces that set off that motion, the phonons' mean energy is 61 meV, and so the Huang–Rhys factor is 25. That makes the band 0.72 eV wide at half its height in the cold, and 0.79 eV at 300 K. The two states' parabolas cross 2.3 eV up, which is the classical barrier to capture without light. Any error in HSE06's gap passes into these energies.", "At a charge of +4 at least one starting structure didn't settle, or rearranged the whole cell, and is left out.", "Each charge's spin was chosen at a k-point that splits degenerate levels, and in PBEsol unless another came close there, so a higher one may be the true one. An electron that might trap itself beside it wasn't sought. This Y has its usual valence at a charge of 0, so at −2 the last electrons may be trapped on the host's atoms beside it. Only the nearest neighbours are listed, so longer bonds may be left out.", "The remaining notes are on the crystal's structure and ground state.", "Learned potentials relaxed some other structures of this formula and put them higher, and DFT didn't calculate them, so one may still be lower."]}, "run_times": {"this_property": ["Our DFT code, r²SCAN single point (20 atoms, 48 k-points): 19 s on 4 vCPUs (Intel Xeon Platinum 8488C).", "Our DFT code, HSE06 single point with band energies (20 atoms, 36 k-points, bands at 5 k-points): 1.9 min on 16 vCPUs (AMD EPYC).", "Our DFT code, r²SCAN single point with band energies (20 atoms, 90 k-points, bands at 4 k-points): 14 s on 4 vCPUs (AMD EPYC 9R45).", "Our DFT code, r²SCAN DFPT Γ-point phonons, permittivity and Born charges with their ground state (20 atoms, 48 k-points, further k-points of its own for the field's response): 39 s on 16 vCPUs (AMD EPYC).", "pydefect, finite-size charge corrections, 29 runs: 2 to 4 s each on 4 vCPUs (Intel Xeon), summing to 64 s.", "Its runs, timed or not, include those on the perfect crystal, and any on an element, but not those behind its hull of competing phases."]}}